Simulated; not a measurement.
{"formula": "Th3Cu4P4O2", "space_group": "I4/mmm", "property": "band gap", "method": {"name": "HSE06, without phonons or spin–orbit coupling, but for the values that name the coupling", "program": "dft", "known_error": "In our tests HSE06 closed several narrow gaps, of up to 0.3 eV, and an optical one of 0.75 eV. A zero can also be false where the real crystal has a lower symmetry."}, "notes": ["The calculation keeps the crystal's symmetry, so it could miss a gap that needs orbitals or charges to order, or atoms to pair.", "The remaining notes are on the crystal's structure and ground state.", "r²SCAN binds monovalent Cu in oxides too weakly against divalent Cu and the metal, by about 0.1 eV for each Cu atom in our test against measurement. So it makes Cu₂O unstable against CuO and Cu, though the real one is stable.", "r²SCAN puts Cu's and Ag's filled d levels too high, so such a compound's gap is typically 0.6 to 1.1 eV too narrow, and can close."], "values": {"band_gap_eV": 0.0, "band_gap_with_spin_orbit_eV": 0.0}, "structure": {"cell": {"a": 3.854, "c": 28.161}, "sites": [["Th", "2a", 0, 0, 0], ["Th", "4e", 0, 0, 0.2997], ["Cu", "8g", 0, 0.5, 0.1016], ["P", "4e", 0, 0, 0.1512], ["P", "4e", 0, 0, 0.4479], ["O", "4d", 0, 0.5, 0.25]], "relaxed_in": "r²SCAN", "starting_structure": "a calculated one, made by putting other elements into a structure from the Materials Project or the Crystallography Open Database and relaxing it with the learned potential PET-OMat"}, "ground_state": {"method": "r²SCAN", "program": "dft", "energy_above_hull_meV_per_atom": 59, "band_gap_eV": 0.0, "band_gap_with_spin_orbit_eV": 0.0, "magnetic_order": "none"}, "notes_on_the_results": {"notes": ["The valence and conduction bands overlap, by at least 0.29 eV.", "When HSE06 is made self-consistent with spin–orbit coupling, any gap is still under 0.05 eV."]}, "run_times": {"this_property": ["HSE06 single point with band energies (13 atoms, 81 k-points, bands at 10 k-points): 37 s on 16 vCPUs (Intel Xeon).", "HSE06 single point (13 atoms, 81 k-points): 22 s on 16 vCPUs (AMD EPYC).", "HSE06+SOC single point with band energies (13 atoms, 81 k-points, bands at 2 k-points): 1.7 min on 32 vCPUs (AMD EPYC).", "Together these used 70 vCPU-minutes."]}}